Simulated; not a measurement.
{"material": "amorphous B₅₄C₄₆ at 1.868 g/cm³", "family": "covalent amorphous films", "design": {"base": "B", "second": "C", "second_percent": 46, "third": null, "third_percent": 0, "fourth": null, "fourth_percent": 0, "packing": 65}, "nominal_atomic_percent": {"B": 54.0, "C": 46.0}, "method": "One cell of this glass, which learned potentials quenched from the melt and DFT then relaxed. One cell's values scatter about the glass's. Springs hindered gas molecules from forming while it was hot, and where there is Si they also hinder any O from bonding to C or H. The density is an input. So fast a quench leaves far more dangling bonds than a real film has, and the composition may really crystallise or unmix. VASP then calculated the cells in r²SCAN+rVV10 at one k-point, without spin. A cell counts as relaxed if no force is over 0.15 eV/Å. A learned potential proposes how the ions follow a strain or a field, and directions in which it slides are pinned. That can leave one cell's modulus a fifth too high. The moduli are Voigt's averages, an upper bound. Neighbours are counted within 0.4 Å of the sum of their covalent radii but not across four-membered rings, and their means are over the atoms other than hydrogen. The mean bond length averages each kind of bond's median, and leaves out bonds to hydrogen. The formation energy is from the elements' crystals and molecules, whose runs had their own cutoff and k-meshes, with no correction. The electrons' responses are plain r²SCAN's. The spectrum is of independent electrons on a finer mesh, with the empty bands raised by HSE06's shift. The index is at 633 nm, from ε∞ in a finite field, with that spectrum's dispersion. A defect's absorption can pull a cell's index below √ε∞.", "check_against_measurements": {"summary": "Against measurements on deposited films, at their measured densities, this method's mean error, and its root-mean-square error in a change, were: Young's modulus 15% high and 31% (9 cases, and 4 with no value); index 31% high and 76% (10 cases, and 7 with no value); dielectric constant κ 4% low and 23% (13 cases, and 1 with no value). Over amorphous materials of all sorts, they were 1% high and 2% for 50 bond lengths, and 1% high and 13% for 53 coordination numbers. The index did no better than predicting no change. No formation energy or thermal conductivity was compared.", "properties": {"Young's modulus": {"bar": "missed, with an error in a change of 31%, against a bar of 22% and 143% for predicting no change", "least_change_taken_as_resolved": "37%"}, "dielectric constant κ": {"bar": "missed, with an error in a change of 23%, against a bar of 15% and 40% for predicting no change", "least_change_taken_as_resolved": "27%"}, "mean bond length": {"bar": "missed, with an error in a change of 2.7% among films, against a bar of 2% and 22% for predicting no change", "least_change_taken_as_resolved": "4%"}, "mean coordination number": {"bar": "missed, with an error in a change of 13% (15% among films), against a bar of 10% and 69% for predicting no change", "least_change_taken_as_resolved": "17%"}}, "failed": {"refractive index": "an error in a change of 76%, against a bar of 3.5% and 18% for predicting no change"}}, "atoms_in_the_cell": {"B": 54, "C": 46}, "density_g_per_cm3": 1.868, "youngs_modulus_gpa": 178.558, "mean_coordination": 3.78, "mean_bond_length_angstrom": 1.613, "formation_energy_ev_per_atom": 0.442, "pressure_gpa": -2.857, "bulk_modulus_gpa": 133.901, "shear_modulus_gpa": 69.872, "hse06_gap_between_levels_at_gamma_ev": 0.427, "failures": ["It gave no response to a field. Its ε∞ was very uneven or far too large, as a level in the gap can make it, and is left out."], "structure_from_the_learned_potential": {"cubic_cell_side_angstrom": 10.033, "positions_angstrom": {"B": [[0.513, 2.597, 6.14], [5.589, 3.901, 4.975], [3.383, 2.506, 0.21], [3.465, 5.296, 6.855], [8.572, 4.854, 9.798], [5.175, 4.47, 8.24], [4.523, 9.796, 4.845], [5.644, 5.948, 8.917], [0.748, 3.972, 4.045], [4.481, 1.541, 8.398], [8.992, 2.656, 0.65], [7.068, 8.516, 4.148], [5.642, 6.113, 3.583], [5.905, 1.3, 4.631], [1.333, 8.149, 2.235], [3.701, 9.729, 7.666], [1.405, 2.157, 0.881], [6.168, 3.88, 2.308], [1.916, 9.741, 5.586], [5.382, 3.698, 9.737], [3.238, 8.06, 6.66], [7.35, 5.786, 4.039], [5.18, 7.215, 5.375], [9.245, 6.096, 4.71], [5.747, 1.61, 0.849], [5.172, 4.636, 6.46], [9.193, 4.89, 2.36], [3.551, 7.5, 2.761], [9.135, 7.436, 2.778], [9.189, 7.495, 0.433], [3.882, 5.803, 8.698], [9.444, 1.394, 8.319], [3.812, 3.827, 7.337], [8.567, 0.304, 2.919], [0.436, 3.528, 1.451], [6.88, 1.168, 3.186], [4.539, 5.993, 1.14], [7.114, 9.515, 2.661], [9.338, 7.684, 7.151], [0.42, 1.143, 4.143], [2.438, 1.823, 4.128], [6.057, 9.85, 4.042], [3.829, 1.788, 5.765], [7.247, 6.893, 0.11], [8.615, 4.455, 7.236], [7.787, 6.593, 5.665], [9.423, 8.756, 4.797], [1.088, 5.822, 1.685], [4.741, 2.301, 3.243], [1.535, 3.878, 0.098], [6.239, 9.825, 8.934], [3.044, 9.025, 4.342], [6.212, 5.661, 7.408], [0.945, 9.983, 7.069]], "C": [[9.933, 4.754, 5.11], [9.754, 9.12, 7.606], [8.54, 3.819, 8.625], [6.023, 6.022, 0.408], [6.038, 2.238, 2.281], [2.075, 2.608, 9.369], [8.472, 8.782, 3.42], [1.147, 2.53, 4.664], [0.277, 7.31, 1.635], [9.183, 7.465, 5.623], [4.974, 2.448, 4.857], [0.004, 1.893, 1.526], [7.718, 9.327, 8.988], [5.824, 4.594, 0.897], [4.92, 6.265, 6.529], [2.505, 8.469, 2.99], [7.864, 8.446, 0.252], [8.687, 6.348, 9.452], [2.785, 2.285, 1.593], [0.467, 9.864, 5.042], [6.555, 7.134, 4.635], [9.663, 3.962, 6.199], [8.574, 6.604, 8.004], [8.852, 2.572, 9.086], [8.758, 4.108, 1.112], [2.393, 9.291, 7.13], [7.125, 9.378, 1.137], [4.15, 8.361, 5.374], [3.695, 6.711, 7.351], [3.086, 0.592, 4.909], [7.733, 5.819, 7.054], [2.017, 5.336, 0.492], [0.777, 1.567, 7.409], [0.699, 4.548, 2.617], [4.846, 2.245, 9.768], [4.592, 6.549, 2.59], [8.606, 6.073, 3.172], [4.978, 0.099, 8.143], [9.769, 1.137, 2.718], [3.244, 2.194, 2.859], [6.402, 0.265, 0.376], [6.256, 4.635, 3.748], [3.285, 5.754, 0.119], [2.035, 2.152, 7.996], [3.415, 2.28, 7.301], [8.918, 9.923, 8.36]]}}, "structure_relaxed_by_dft": {"cubic_cell_side_angstrom": 10.033, "positions_angstrom": {"B": [[0.492, 2.627, 6.131], [5.652, 3.927, 4.964], [3.416, 2.461, 0.25], [3.366, 5.338, 6.867], [8.576, 4.872, 9.78], [5.274, 4.386, 8.162], [4.386, 9.775, 4.739], [5.657, 5.841, 8.936], [0.76, 4.011, 4.081], [4.477, 1.56, 8.384], [8.973, 2.684, 0.651], [7.022, 8.537, 4.127], [5.766, 6.116, 3.531], [5.917, 1.356, 4.56], [1.248, 7.955, 2.286], [3.682, 9.817, 7.676], [1.393, 2.205, 0.939], [6.236, 3.874, 2.314], [1.995, 9.739, 5.485], [5.381, 3.705, 9.693], [3.239, 8.09, 6.652], [7.447, 5.782, 4.089], [5.208, 7.205, 5.366], [9.184, 6.107, 4.734], [5.737, 1.579, 0.846], [5.154, 4.652, 6.424], [9.19, 4.956, 2.366], [3.623, 7.398, 2.782], [9.092, 7.492, 2.756], [9.206, 7.522, 0.376], [3.841, 5.576, 8.651], [9.436, 1.431, 8.333], [3.787, 3.913, 7.435], [8.539, 0.393, 3.042], [0.455, 3.524, 1.524], [6.941, 1.162, 3.183], [4.55, 5.782, 1.172], [7.101, 9.534, 2.653], [9.321, 7.758, 7.099], [0.482, 1.171, 4.146], [2.465, 1.889, 4.198], [6.024, 9.852, 4.022], [3.804, 1.902, 5.828], [7.291, 6.934, 0.082], [8.532, 4.413, 7.205], [7.789, 6.591, 5.636], [9.452, 8.804, 4.775], [1.086, 5.796, 1.696], [4.757, 2.31, 3.246], [1.572, 3.863, 0.171], [6.215, 9.818, 8.911], [2.778, 8.502, 4.529], [6.213, 5.67, 7.402], [0.94, 10.02, 6.984]], "C": [[9.939, 4.785, 5.136], [9.745, 9.196, 7.571], [8.455, 3.841, 8.615], [6.182, 5.945, 0.336], [6.056, 2.247, 2.277], [2.081, 2.614, 9.41], [8.448, 8.837, 3.434], [1.171, 2.58, 4.701], [0.213, 7.31, 1.525], [9.184, 7.526, 5.608], [5.029, 2.476, 4.919], [9.981, 1.925, 1.566], [7.696, 9.353, 8.96], [5.787, 4.604, 0.909], [4.959, 6.29, 6.544], [2.403, 8.099, 3.109], [7.836, 8.444, 0.247], [8.746, 6.394, 9.382], [2.783, 2.255, 1.628], [0.468, 9.922, 5.018], [6.562, 7.151, 4.599], [9.577, 3.927, 6.17], [8.592, 6.66, 7.968], [8.813, 2.602, 9.093], [8.805, 4.164, 1.107], [2.41, 9.335, 7.122], [7.086, 9.355, 1.141], [4.142, 8.288, 5.269], [3.674, 6.72, 7.305], [3.171, 0.69, 5.023], [7.745, 5.86, 7.055], [2.033, 5.332, 0.545], [0.774, 1.609, 7.438], [0.677, 4.564, 2.642], [4.855, 2.248, 9.766], [4.712, 6.52, 2.507], [8.583, 6.136, 3.122], [4.998, 0.136, 8.086], [9.78, 1.176, 2.752], [3.261, 2.196, 2.905], [6.357, 0.232, 0.37], [6.337, 4.617, 3.732], [3.326, 5.624, 0.122], [2.013, 2.179, 8.03], [3.377, 2.352, 7.351], [8.903, 9.965, 8.35]]}}, "run_times": ["melt and quenches on learned NEPs in LAMMPS, and an anneal on PET-MAD-S 1.6, 6 runs (100 atoms): 2,690 to 4,385 s each on 4 vCPUs (AMD EPYC, Intel Xeon).", "r²SCAN+rVV10 relaxation in VASP, 6 runs (100 atoms): 387 to 1,608 s each on 16 vCPUs (AMD EPYC, Intel Xeon).", "r²SCAN response to a field in VASP, 2 runs (100 atoms): 1,135 to 1,596 s each on 16 vCPUs (AMD EPYC).", "r²SCAN+rVV10 force constants in VASP, 2 runs (100 atoms): 269 to 776 s each on 16 vCPUs (AMD EPYC, Intel Xeon).", "r²SCAN+rVV10 elastic constants in VASP, 6 runs (100 atoms): 573 to 1,009 s each on 16 vCPUs (AMD EPYC, Intel Xeon).", "HSE06 levels in VASP, 4 runs (100 atoms): 57 to 96 s each on 16 vCPUs (AMD EPYC).", "r²SCAN optical spectrum in VASP, 4 runs (100 atoms): 208 to 473 s each on 16 vCPUs (AMD EPYC, Intel Xeon).", "r²SCAN response to a field in VASP, with no result, 2 runs: 30 to 3,480 s each on 16 vCPUs (AMD EPYC, Intel Xeon)."]}